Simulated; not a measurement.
{"formula": "ScInSeS", "space_group": "R3m", "property": "band gap", "method": {"name": "HSE06, without phonons or spin–orbit coupling, but for the values that name the coupling", "program": "dft"}, "notes": ["Coordinates of k are in the reciprocal axes of the conventional cell."], "values": {"band_gap_eV": 0.91, "gap_type": "indirect", "valence_top_at": "zone-boundary point k = (0, 0, 1.5)", "conduction_bottom_at": "zone-boundary point k = (0, 0.5, 1)", "least_direct_gap_eV": 2.27, "least_direct_gap_at": "zone-boundary point k = (0, 0, 1.5)", "band_gap_with_spin_orbit_eV": 0.89}, "structure": {"cell": {"a": 3.826, "c": 23.151}, "sites": [["Sc", "3a", 0, 0, 0], ["In", "3a", 0, 0, 0.1696], ["Se", "3a", 0, 0, 0.5954], ["S", "3a", 0, 0, 0.3896]], "relaxed_in": "r²SCAN", "starting_structure": "a calculated one from the Alexandria database"}, "ground_state": {"method": "r²SCAN", "program": "dft", "energy_above_hull_meV_per_atom": 78, "band_gap_eV": 0.59, "magnetic_order": "none"}, "notes_on_the_results": {"notes": ["The gap with spin–orbit coupling is HSE06's, less the 0.02 eV that the coupling takes from the gap in r²SCAN on this structure."], "on_the_method": {"known_error": "In our tests on 27 semiconductors to which it gave under 1 eV, HSE06 missed the measured gap by 0.2 eV on average."}}, "run_times": {"this_property": ["HSE06 single point with band energies (4 atoms, 196 k-points, bands at 2 k-points): 22 s on 16 vCPUs (AMD EPYC).", "r²SCAN+SOC single point with band energies (4 atoms, 196 k-points, with a search for the band edges over many further k-points): 12 s on 16 vCPUs (AMD EPYC).", "Together these used 9.1 vCPU-minutes.", "Of these, the runs added for a study of the band edges with spin–orbit coupling (methods run: r²SCAN+SOC) used 3.2 vCPU-minutes.", "A calculation may also rest on runs that weren't added for it."]}}